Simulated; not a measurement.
{"formula": "AgBiSn2Te4", "space_group": "P2/m", "property": "relaxed structure and formation energy", "method": {"name": "r²SCAN+rVV10", "program": "our DFT code"}, "notes": ["A learned potential took the relaxation's first steps, and DFT finished it. No distortion of lower symmetry was looked for, except any that an order of spins or orbitals brings, so the crystal may be unstable against one.", "The values with spin–orbit coupling rest on a further run, with no atom moved. All the others leave it out. In our tests on six compounds, our DFT code and VASP differed by 0.01 eV per atom on average in the coupling's effect on the formation energy.", "The hull is built from a list of measured and predicted phases of these elements, in the same method. Most of those were relaxed by a learned potential and then loosely by DFT, which in a few left the potential's cell as it was.", "In our tests the cohesive energies of 22 transition metals missed by 0.4 eV per atom on average, and a compound carries its elements' errors in proportion.", "Without spin–orbit coupling, which lowers free atoms of Tl, Pb, Bi and Po, the cohesive energy is too high.", "A label such as Sn1 counts that element's sites, in the structure's order.", "Our list of phases has no other structure of this formula, so none was compared.", "r²SCAN+rVV10 puts Cu's and Ag's filled d levels too high, so such a compound's gap is typically 0.6 to 1.1 eV too narrow, and can close."], "values": {"formation_energy_eV_per_atom": -0.207, "energy_above_hull_meV_per_atom": 38, "cohesive_energy_eV_per_atom": 3.04, "band_gap_eV": 0.0, "states_at_fermi_level_per_eV_per_atom": null, "unenhanced_sommerfeld_coefficient_mJ_per_K2_per_mol_of_atoms": null, "density_g_per_cm3": 7.3, "volume_Å3_per_atom": 30.26, "magnetic_order": "none", "formation_energy_with_spin_orbit_eV_per_atom": -0.188, "band_gap_with_spin_orbit_eV": 0.0, "states_at_fermi_level_with_spin_orbit_per_eV_per_atom": null, "dimensions_of_bonding": 3, "is_polar": false, "nearest_neighbours_Å": {"Ag–Te": 3.01, "Sn–Te": 3.09, "Bi–Te": 3.12}, "neighbours": {"Ag": "6 Te (2 at 3.01 and 4 at 3.07 Å) [AgTe₆ octahedron]", "Bi": "6 Te (2 at 3.12 and 4 at 3.14 Å) [BiTe₆ octahedron]", "Sn1": "6 Te (2 at 3.09 and 4 at 3.11 Å) [SnTe₆ octahedron]", "Sn2": "6 Te (4 at 3.18 and 2 at 3.19 Å) [SnTe₆ octahedron]", "Te1": "1 Ag at 3.01 Å, 3 Sn (2 at 3.11 and 1 at 3.19 Å) and 2 Bi at 3.14 Å", "Te2": "2 Ag at 3.07 Å, 3 Sn (1 at 3.09 and 2 at 3.18 Å) and 1 Bi at 3.12 Å"}, "lowest_mixture_of_other_formulas": [{"formula": "Bi2SnTe4", "space_group": "R-3m", "share_of_atoms": 0.438, "formation_energy_eV_per_atom": -0.279, "structure_is_from": "the Materials Project"}, {"formula": "SnTe", "space_group": "Fm-3m", "share_of_atoms": 0.25, "formation_energy_eV_per_atom": -0.283, "structure_is_from": "the Materials Project"}, {"formula": "AgSnTe2", "space_group": "R-3m", "share_of_atoms": 0.25, "formation_energy_eV_per_atom": -0.208, "structure_is_by_analogy": true}, {"formula": "Ag", "share_of_atoms": 0.062}], "energy_above_that_mixture_meV_per_atom": 38}, "structure": {"cell": {"a": 7.591, "b": 4.447, "c": 7.604, "beta": 109.39}, "sites": [["Ag", "1a", 0, 0, 0], ["Bi", "1f", 0, 0.5, 0.5], ["Sn", "1e", 0.5, 0.5, 0], ["Sn", "1g", 0.5, 0, 0.5], ["Te", "2m", 0.2454, 0, 0.76], ["Te", "2n", 0.2414, 0.5, 0.2392]], "relaxed_in": "r²SCAN+rVV10", "before_relaxation": {"source": "a calculated one from the Alexandria database", "space_group": "P2/m", "cell": {"a": 7.661, "b": 4.515, "c": 7.677, "beta": 109.53}, "sites": [["Ag", "1a", 0, 0, 0], ["Bi", "1f", 0, 0.5, 0.5], ["Sn", "1e", 0.5, 0.5, 0], ["Sn", "1g", 0.5, 0, 0.5], ["Te", "2m", 0.2434, 0, 0.7595], ["Te", "2n", 0.2409, 0.5, 0.2393]]}}, "notes_on_the_results": {"notes": ["Through its 6 Te, Ag shares edges with 2 Ag, 4 Bi and 6 Sn, and corners with 6 Sn. Through its 6 Te, Bi shares edges with 4 Ag, 2 Bi and 6 Sn, and corners with 6 Sn. Through its 6 Te, Sn1 shares edges with 4 Ag, 2 Bi and 6 Sn, and corners with 6 Bi. Through its 6 Te, Sn2 shares edges with 2 Ag, 4 Bi and 6 Sn, and corners with 6 Ag.", "The formation energy is relative to fcc Ag, rhombohedral Bi, grey Sn and trigonal Te.", "No lower state came from starting with parallel or opposed spins.", "It has no gap, as the valence and conduction bands overlap, by at least 0.46 eV.", "With spin–orbit coupling it has no gap, as the valence and conduction bands overlap by at least 0.35 eV. Without it there is none, as they overlap by at least 0.46 eV. The two overlaps come from different k-points, so a change in them needn't all be the coupling's.", "No value is given for the states at the Fermi level or the Sommerfeld coefficient, since the k-mesh may be too coarse for them."], "on_the_method": {"known_error": "On compounds with a large volume per atom in our tests, it missed measured formation enthalpies by 0.06 eV per atom and volumes by 1.7% on average. Its competing phases and elements may have used any of our builds. Put on one zero, their energies agreed within 0.13 meV per atom in nine of ten, but about one magnetic run in fifty ended in another state."}}, "run_times": {"relaxation_and_ground_state": ["The learned potential PET-MAD, first guess at the structure, which DFT may not use (8 atoms): 14 s on 4 vCPUs (Intel Xeon).", "Our DFT code, r²SCAN+rVV10 single point, 2 runs (8 atoms): 11 s (36 k-points, spin-polarised) and 14 s (128 k-points, light settings) on 4 vCPUs (AMD EPYC).", "Our DFT code, r²SCAN+rVV10 single point, 8 runs: from 8 s (8 atoms, 128 k-points, spin-polarised, light settings) to 23 s (16 atoms, 64 k-points, spin-polarised, light settings) on 16 vCPUs (AMD EPYC), summing to 98 s.", "Our DFT code, r²SCAN+rVV10 relaxation (8 atoms, 144 k-points, 5 steps): 10 s on 16 vCPUs (AMD EPYC).", "Our DFT code, r²SCAN+rVV10 single point with band energies, 3 runs (8 atoms, 200 k-points): from 10 s (bands at 37 k-points) to 15 s (bands at 265 k-points) on 16 vCPUs (AMD EPYC), summing to 38 s.", "Our DFT code, r²SCAN+rVV10 single point with density of states (8 atoms, 80 k-points, 640-point k-mesh for the density of states): 15 s on 16 vCPUs (AMD EPYC).", "Our DFT code, r²SCAN+rVV10+SOC single point with density of states (8 atoms, 80 k-points, 640-point k-mesh for the density of states): 2.4 min on 16 vCPUs (AMD EPYC).", "Our DFT code, r²SCAN+rVV10+SOC single point with band energies (8 atoms, 80 k-points, bands at 14 k-points): 16 s on 16 vCPUs (AMD EPYC).", "Together these used 87 vCPU-minutes."]}}